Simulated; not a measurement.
{"formula": "La4AmN5", "space_group": "I4", "property": "relaxed structure and formation energy", "method": {"name": "r²SCAN", "program": "dft", "known_error": "On compounds of Pa to Cm in our tests, with or without rVV10, it missed over 50 measured formation enthalpies by 0.07 to 0.08 eV per atom and 147 volumes by 2.2% on average."}, "notes": ["DFT took every step of the relaxation. No distortion of lower symmetry was looked for, except any that an order of spins or orbitals brings, so the crystal may be unstable against one.", "The values with spin–orbit coupling rest on a further run, with no atom moved and the spins started along c. All the others leave it out. With Pa to Cm we haven't tested the coupling's effect on the formation energy against measurement, and it can differ much between functionals and between programs.", "The hull is built from a list of measured and predicted phases of these elements, in the same method. Most of those were relaxed by a learned potential and then loosely by DFT, which in a few left the potential's cell as it was.", "In our tests the cohesive energies of Th to Cm missed by up to 1 eV per atom.", "The density takes Am's mass number as 243.", "A label such as N1 counts that element's sites, in the structure's order.", "Our list of phases has no other structure of this formula, so none was compared.", "Nearly all the compounds of Am from which the hull is built are copies of like elements' compounds, so a missing competing phase is likelier than usual.", "A partly filled 5f shell has several states in r²SCAN, and a calculation can end in one that is up to 0.1 eV per atom above the lowest, with another gap and another ranking of the magnetic orders. In our tests, r²SCAN's volumes for metals with moments on americium ran from 4 to 15% too large. In our tests against measurement, r²SCAN bound trivalent americium too weakly, by about 0.8 eV for each Am atom, and tetravalent by 0.4. So it can make americium divalent where it really isn't.", "The moments on americium are the spins alone, without the orbital moment. In trivalent americium, the usual kind, the orbital moment cancels the spin, so americium may really have no moment.", "Americium has no stable isotope, so this crystal is radioactive.", "r²SCAN can give a metal moments that are too large, or that the real one lacks, and can choose the wrong order."], "caution": "Some of these results are doubtful; see the notes after them.", "structure": {"cell": {"a": 8.173, "c": 5.444}, "sites": [["La", "8c", 0.1008, 0.2982, 0], ["Am", "2a", 0, 0, 0.4966], ["N", "2a", 0, 0, 0.0747], ["N", "8c", 0.0956, 0.292, 0.5372]], "relaxed_in": "r²SCAN", "before_relaxation": {"source": "a guess, made by putting other elements into another crystal's structure, with its cell estimated from like compounds, by learned potentials and a fit to DFT's volumes", "left_out_as_compressed": true, "compared_with": "the relaxed cell, which is over 3% larger"}}, "values": {"formation_energy_eV_per_atom": -1.449, "energy_above_hull_meV_per_atom": 35, "cohesive_energy_eV_per_atom": 5.64, "band_gap_eV": 0.0, "states_at_fermi_level_per_eV_per_atom": null, "unenhanced_sommerfeld_coefficient_mJ_per_K2_per_mol_of_atoms": null, "density_g_per_cm3": 7.93, "volume_Å3_per_atom": 18.18, "magnetic_order": "antiferromagnetic", "kind_of_order_is_decided_in_this_method": false, "net_moment_μB_per_formula_unit": 0.0, "formation_energy_with_spin_orbit_eV_per_atom": -1.477, "band_gap_with_spin_orbit_eV": 0.0, "states_at_fermi_level_with_spin_orbit_per_eV_per_atom": null, "dimensions_of_bonding": 3, "is_polar": true, "nearest_neighbours_Å": {"Am–N": 2.3, "La–N": 2.52}, "neighbours": {"La": "6 N at 2.52 to 2.92 Å, 9 La at 3.64 to 3.77 Å and 3 Am (1 at 3.66, 1 at 3.73 and 1 at 3.76 Å) [LaN₆ octahedron, uneven bonds, angles 80 to 98°]", "Am": "6 N (1 at 2.30, 4 at 2.52 and 1 at 3.15 Å) and 12 La (4 at 3.66, 4 at 3.73 and 4 at 3.76 Å) [AmN₆ octahedron, uneven bonds, angles 85 to 95°]", "N1": "2 Am at 2.30 and 3.15 Å and 4 La at 2.60 Å", "N2": "5 La at 2.52 to 2.92 Å and 1 Am at 2.52 Å"}, "lowest_mixture_of_other_formulas": [{"formula": "LaN", "space_group": "I4mm", "share_of_atoms": 0.8, "formation_energy_eV_per_atom": -1.531, "structure_is_from": "our own calculations"}, {"formula": "AmN", "space_group": "Fm-3m", "share_of_atoms": 0.2, "formation_energy_eV_per_atom": -1.298, "structure_is_by_analogy": true}], "energy_above_that_mixture_meV_per_atom": 35}, "notes_on_the_results": {"notes": ["Through its 6 N, La shares edges with 9 La and 3 Am, and corners with 5 La (La–N–La 162 to 177°) and 1 Am. Through its 6 N, Am shares edges with 12 La, and corners with 4 La and 2 Am (Am–N–Am 180°).", "The formation energy is relative to double hcp La, distorted double hcp Am (antiferromagnetic in r²SCAN, unlike the real metal) and N₂ molecules.", "The LaN in the mixture lies 12 meV per atom below a measured form, which is in space group Fm-3m (COD 1537959).", "The relaxed crystal is itself among the listed phases, one built by analogy with a form of La₄NdN₅.", "The magnetic order is undecided, since the lowest states are too close to rank with confidence.", "In its magnetic order, a distortion strains the crystal by up to 0.9% and shifts atoms by up to 0.05 Å, which is averaged out in the structure that is given. Before that averaging, Am has 6 N (5 at 2.30 to 2.58 and 1 at 3.15 Å).", "It has no gap, as the valence and conduction bands overlap, by at least 0.09 eV. DFT can miss strong correlation in the 5f bands of americium, so the real states at the Fermi level may be quite different.", "With spin–orbit coupling it has no gap, as the valence and conduction bands overlap by at least 0.07 eV. Without it there is none, as they overlap by at least 0.09 eV. The two overlaps come from different k-points, so a change in them needn't all be the coupling's.", "Its bands, in r²SCAN, touch or overlap only slightly, and that functional can close a real gap.", "No value is given for the states at the Fermi level or the Sommerfeld coefficient, since the states vary too steeply with energy there for an average to describe them."]}, "run_times": {"relaxation_and_ground_state": ["r²SCAN single point, 5 runs (10 atoms, spin-polarised): from 32 s (48 k-points) to 1.8 min (96 k-points, light settings) on 4 vCPUs (Intel Xeon), summing to 6.3 min.", "r²SCAN single point, 7 runs (spin-polarised): from 23 s to 4.4 min (both of those: 20 atoms, 128 k-points, light settings) on 16 vCPUs, summing to 14 min.", "r²SCAN relaxation, 4 runs (spin-polarised): from 2.6 min (10 atoms, 256 k-points, 10 steps) to 18 min (10 atoms, 245 k-points, 18 steps) on 16 vCPUs (Intel Xeon), summing to 37 min.", "r²SCAN single point with band energies, 3 runs (20 atoms, 288 k-points, spin-polarised): from 2.6 min (bands at 15 k-points) to 4.9 min (bands at 183 k-points) on 16 vCPUs (Intel Xeon), summing to 11 min.", "r²SCAN single point with density of states (20 atoms, 81 k-points, 648-point k-mesh for the density of states, spin-polarised): 93 s on 16 vCPUs (Intel Xeon).", "r²SCAN+SOC single point with density of states (20 atoms, 81 k-points, 648-point k-mesh for the density of states): 22 min on 16 vCPUs (Intel Xeon).", "r²SCAN+SOC single point with band energies (20 atoms, 81 k-points, bands at 14 k-points): 5.7 min on 16 vCPUs (Intel Xeon).", "Together these used 25 vCPU-hours."]}}